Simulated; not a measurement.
{"material": "A free film of polar orthorhombic (Pca2₁) Hf0.5Zr0.5O2 with (001) faces, 6 layers of cations thick, in a 1×2 cell, at its crystal's own lattice, with 2 × (OH⁻ added on the polarisation's positive face and H⁺ added on its negative one) in the cell, doped with 1 × (2 Dy for Hf and 1 O vacancy) in the cell", "series": ["A free film of polar orthorhombic (Pca2₁) Hf0.5Zr0.5O2 with (001) faces, 6 layers of cations thick, in a 1×2 cell, at its crystal's own lattice, with 2 × (OH⁻ added on the polarisation's positive face and H⁺ added on its negative one) in the cell, doped with 1 × (a dopant's neutral group) in the cell. What changes is the dopant.", "A free film of a compound in the phase polar orthorhombic (Pca2₁) with (001) faces, 6 layers of cations thick, in a 1×2 cell, at its crystal's own lattice, with 2 × (OH⁻ added on the polarisation's positive face and H⁺ added on its negative one) in the cell, doped with 1 × (2 Dy for the host's cation and 1 O vacancy) in the cell. What changes is the compound.", "A free film of Hf0.5Zr0.5O2, 6 layers of cations thick, with 4 in each, at its crystal's own lattice, doped with 1 × (2 Dy for Hf and 1 O vacancy) in the cell. What changes is the phase and its face."], "method": "Plane-wave PAW DFT in VASP 6.6.1, with static nuclei and a 600 eV cutoff, on a neutral periodic film of Zr12Hf10Dy2O49H4 with 14 Å of vacuum and a dipole correction. It was cut from the crystal's r²SCAN+rVV10 structure (indexed on a cell of 5.249, 5.038 and 5.061 Å at 90.0°, 90.0° and 90.0°), with a face of 5.038 × 10.498 Å at 90.0°. Hf and Zr fill alternate planes, which cross the film. The 4f shell of Dy is held in the core. Energies are on a 2×1 k-mesh that is shifted off Γ. Levels are on a 2×1 one with Γ, which can miss a band's edge, and so are HSE06's energies, as differences from r²SCAN+rVV10's. One-shot HSE06 is HSE06's energy and levels on r²SCAN+rVV10's orbitals, without self-consistency. There is no vibrational energy, substrate or electrode. The cell has 24 cation sites, 4 in each layer, so the dopants aren't dilute. At each depth the learned potential PET-MAD, with an electrostatic term of ours, searched their sites and surroundings, from the undoped film's r²SCAN+rVV10 structure. The dopants stay in the named layers of cations, or for an anion beside them, and anything that only balances their charge may lie about a layer further. The middle is only 2 layers under a face's, so it isn't the bulk. It is both central layers, which dopants may share, so the sign of the vacuum's step there can depend on which the search took. The faces' water and hydroxyls start as in the undoped film. Their protons may move, and their O may be replaced or taken, but they weren't otherwise searched again. A vacancy is the undoped film's site that ends empty, so one at an adsorbed water's or hydroxyl's place means that this has filled the vacancy in the lattice. A dopant may also take a Zr's place, and that Zr then takes a nearby Hf's in its layer. r²SCAN+rVV10 relaxed the lowest few, with every atom free and steps from PET-MAD, and the other functionals' values are single points on the lowest that keeps the phase, or failing that the lowest. For the solution energy the undoped film takes up 2 cations of bixbyite Dy2O3 and gives off 2 cations of monoclinic HfO2. By our own mark, a doped film keeps its phase if the bonds of the half of its cations that lie furthest from the dopants are, as vectors, within 0.16 Å of the undoped film's on average.", "known_errors": ["r²SCAN+rVV10's segregation energies, against 4 estimated from annealed surfaces (Y in ZrO2 and Al2O3, Ca in MgO and Mg in Al2O3): 143% off on average (our mark is 50%), and 3 are too large in size; 4 of 4 have the right sign. This missed our marks. Their trends across dopants, and the solution energies, are unchecked.", "The crystals' ionisation energies in HSE06, one-shot or self-consistent, against 9 from photoemission on oxides and GaN: 7% off on average (our mark is 10%), and 3 are too large in size; the changes between them are 71% off (mark 50%), and 24 of 27 go the right way. This missed our marks.", "A search with twice the effort, from another seed, found a lower form, by over 0.05 eV a cell, in 3 of 35 of the dopants' depths that keep their phase. The largest gain was 1.05 eV a cell, or 70% of their mean solution energy.", "With hydrogen on the faces, the levels depend on which of several nearly tied arrangements is lowest. In 33 of our first 94 watered films with several forms, those within 0.1 eV of each other differed by over 0.5 eV in the vacuum's step, and by up to 1.9 eV, or 30% of an ionisation energy.", "In PBEsol, Quantum ESPRESSO's energies for each area differ from VASP's by 1.1% on average, in 82 of our bare films.", "On average over the 306 of our bare Hf0.5Zr0.5O2 films that had both, one-shot HSE06 differs from self-consistent HSE06 by 0.2% in the energy for each area, +0.05 eV (+0.6%) in the ionisation energy and +0.13 eV (+2.4%) in the gap.", "A dopant's own empty level may be further off. One-shot gaps are wider than self-consistent ones by 10% in TiO2, 32% in CeO2, and within 5% of them in our other compounds that had both.", "A doped film often has several nearly tied forms, and which is lowest can change the vacuum's step by 1 eV, or as much as its whole size."], "doubts": ["Some of these results are doubtful; see the notes after them."], "thickness_at_the_crystal's_density_nm": 1.52, "the_polarisation's_positive_face": "bottom", "segregation_energy_eV_per_Dy": {"about": "The film's energy with the dopants there, over that with them in its middle.", "in the top layer": {"r²SCAN+rVV10": -0.329, "r²SCAN": -0.265, "PBEsol": -0.257, "LDA": -0.331, "one-shot HSE06": -0.236, "methods_agree_on_the_sign": "yes"}, "in the bottom layer": {"r²SCAN+rVV10": -0.216, "r²SCAN": -0.166, "PBEsol": -0.119, "LDA": -0.148, "one-shot HSE06": -0.109, "methods_agree_on_the_sign": "yes"}}, "about_the_edges": "Against the vacuum beside each face. The film's own edges are its last filled and first empty levels, wherever in the film they lie.", "the_undoped_film's_own_edges_eV": {"r²SCAN+rVV10": {"top": {"ionisation_energy": 5.89, "electron_affinity": 1.69}, "bottom": {"ionisation_energy": 6.86, "electron_affinity": 2.65}, "gap": 4.21}, "one-shot HSE06": {"top": {"ionisation_energy": 6.64, "electron_affinity": 1.31}, "bottom": {"ionisation_energy": 7.61, "electron_affinity": 2.27}, "gap": 5.33}}, "about_the_sites": "Coordinations are Hoppe's effective ones, with their weighted bond lengths, and charges are Bader's. A vacancy's place is the undoped film's O site that is left over when the others are paired with the doped film's anions. Those often move so that two or more sites share the vacancy, and another of them, a few Å away, could then as well have been given.", "with_the_dopants": {"in the top layer": {"search": "PET-MAD relaxed 1429 starts, of which 0 left the phase, and r²SCAN+rVV10 relaxed 5. Of PET-MAD's starts, 19 came from the forms that like dopants or hosts take. The others ended +0.00, +0.07, +0.09 and +0.23 eV from this one.", "r²SCAN+rVV10_change_in_the_bonds_far_from_them_A": 0.01, "that_change_in_each_layer_from_the_top_A": [0.75, 0.29, 0.07, 0.02, 0.01, 0.0], "solution_energy_eV_per_Dy": {"r²SCAN+rVV10": -0.401, "r²SCAN": -0.362, "PBEsol": -0.39, "LDA": -0.472, "one-shot HSE06": -0.374, "methods_agree_on_the_sign": "yes"}, "change_from_the_undoped_film_in_the_top's_vacuum_over_the_bottom's_eV": {"r²SCAN+rVV10": 0.77, "r²SCAN": 0.77, "PBEsol": 0.75, "LDA": 0.77}, "the_film's_own_edges_eV": {"r²SCAN+rVV10": {"top": {"ionisation_energy": 6.55, "electron_affinity": 2.46}, "bottom": {"ionisation_energy": 6.75, "electron_affinity": 2.66}, "gap": 4.09}, "one-shot HSE06": {"top": {"ionisation_energy": 7.33, "electron_affinity": 2.02}, "bottom": {"ionisation_energy": 7.52, "electron_affinity": 2.21}, "gap": 5.31}}, "r²SCAN+rVV10_sites": [{"what": "Dy", "depth_under_the_top_layer_A": -0.09, "coordination": 5.9, "bond_A": 2.266, "bader_charge_e": 2.13}, {"what": "Dy", "depth_under_the_top_layer_A": -0.1, "distances_to_those_before_A": [3.45], "coordination": 4.9, "bond_A": 2.22, "bader_charge_e": 2.08}, {"what": "O vacancy", "depth_under_the_top_layer_A": -1.25, "distances_to_those_before_A": [4.41, 4.26]}]}, "in the middle": {"search": "PET-MAD relaxed 890 starts, of which 223 left the phase, and r²SCAN+rVV10 relaxed 6. Of PET-MAD's starts, 17 came from the forms that like dopants or hosts take. The others ended -0.29 (out of the phase), +0.03 (out of the phase), +0.03 (out of the phase), +0.04 (out of the phase) and +0.15 (out of the phase) eV from this one.", "r²SCAN+rVV10_change_in_the_bonds_far_from_them_A": 0.14, "that_change_in_each_layer_from_the_top_A": [0.48, 0.51, 0.34, 0.17, 0.05, 0.03], "solution_energy_eV_per_Dy": {"r²SCAN+rVV10": -0.071, "r²SCAN": -0.096, "PBEsol": -0.134, "LDA": -0.141, "one-shot HSE06": -0.138, "methods_agree_on_the_sign": "yes"}, "change_from_the_undoped_film_in_the_top's_vacuum_over_the_bottom's_eV": {"r²SCAN+rVV10": 1.2, "r²SCAN": 1.2, "PBEsol": 1.14, "LDA": 1.16}, "the_film's_own_edges_eV": {"r²SCAN+rVV10": {"top": {"ionisation_energy": 7.06, "electron_affinity": 2.9}, "bottom": {"ionisation_energy": 6.81, "electron_affinity": 2.66}, "gap": 4.16}, "one-shot HSE06": {"top": {"ionisation_energy": 7.81, "electron_affinity": 2.45}, "bottom": {"ionisation_energy": 7.57, "electron_affinity": 2.21}, "gap": 5.36}}, "r²SCAN+rVV10_sites": [{"what": "Dy", "depth_under_the_top_layer_A": 5.01, "coordination": 5.7, "bond_A": 2.242, "bader_charge_e": 2.1}, {"what": "Dy", "depth_under_the_top_layer_A": 5.11, "distances_to_those_before_A": [3.45], "coordination": 5.9, "bond_A": 2.245, "bader_charge_e": 2.09}, {"what": "O vacancy", "depth_under_the_top_layer_A": 3.42, "distances_to_those_before_A": [1.93, 3.22]}]}, "in the bottom layer": {"search": "PET-MAD relaxed 1241 starts, of which 0 left the phase, and r²SCAN+rVV10 relaxed 3. Of PET-MAD's starts, 18 came from the forms that like dopants or hosts take. The others ended +0.00 and +0.00 eV from this one.", "r²SCAN+rVV10_change_in_the_bonds_far_from_them_A": 0.01, "that_change_in_each_layer_from_the_top_A": [0.0, 0.01, 0.02, 0.06, 0.19, 0.49], "solution_energy_eV_per_Dy": {"r²SCAN+rVV10": -0.287, "r²SCAN": -0.262, "PBEsol": -0.253, "LDA": -0.288, "one-shot HSE06": -0.248, "methods_agree_on_the_sign": "yes"}, "change_from_the_undoped_film_in_the_top's_vacuum_over_the_bottom's_eV": {"r²SCAN+rVV10": 0.19, "r²SCAN": 0.19, "PBEsol": 0.19, "LDA": 0.21}, "the_film's_own_edges_eV": {"r²SCAN+rVV10": {"top": {"ionisation_energy": 5.67, "electron_affinity": 1.68}, "bottom": {"ionisation_energy": 6.45, "electron_affinity": 2.46}, "gap": 3.99}, "one-shot HSE06": {"top": {"ionisation_energy": 6.42, "electron_affinity": 1.31}, "bottom": {"ionisation_energy": 7.2, "electron_affinity": 2.09}, "gap": 5.11}}, "r²SCAN+rVV10_sites": [{"what": "Dy", "depth_under_the_top_layer_A": 12.5, "coordination": 5.7, "bond_A": 2.271, "bader_charge_e": 2.12}, {"what": "Dy", "depth_under_the_top_layer_A": 12.7, "distances_to_those_before_A": [3.5], "coordination": 5.5, "bond_A": 2.286, "bader_charge_e": 2.14}, {"what": "O vacancy", "depth_under_the_top_layer_A": 13.96, "distances_to_those_before_A": [4.54, 1.95]}]}}, "r²SCAN+rVV10_structure_with_the_dopants_in_the_top_layer": {"cell_A": [[5.038, 0.0, 0.0], [-0.003, 10.498, 0.0], [0.0, 0.0, 30.5]], "fractional_positions": {"H": "0.4707 0.1735 0.7713; 0.6956 0.7858 0.7486; 0.6792 0.4550 0.2410; 0.2901 0.1787 0.2287", "O": "0.5593 0.8520 0.7474; 0.4283 0.1370 0.7433; 0.5055 0.4020 0.7348; 0.8960 0.6636 0.7146; 0.9375 0.1888 0.6784; 0.0901 0.9239 0.6768; 0.0824 0.4320 0.6730; 0.4770 0.6109 0.6564; 0.4564 0.1168 0.6564; 0.5609 0.8616 0.6541; 0.5450 0.3620 0.6516; 0.9231 0.5624 0.5950; 0.0745 0.8079 0.5936; 0.9357 0.0566 0.5923; 0.0818 0.3113 0.5919; 0.4672 0.1260 0.5734; 0.5466 0.3783 0.5716; 0.4526 0.6262 0.5715; 0.5343 0.8781 0.5713; 0.0779 0.4345 0.5109; 0.9171 0.6821 0.5108; 0.9213 0.1815 0.5106; 0.0715 0.9314 0.5087; 0.4567 0.1120 0.4900; 0.5432 0.3655 0.4898; 0.4589 0.6146 0.4889; 0.5429 0.8661 0.4885; 0.0813 0.3093 0.4313; 0.0924 0.8053 0.4285; 0.9180 0.5574 0.4279; 0.9217 0.0572 0.4277; 0.5356 0.3794 0.4079; 0.4528 0.1238 0.4077; 0.4574 0.6267 0.4048; 0.5519 0.8775 0.4040; 0.8892 0.1968 0.3529; 0.0818 0.9335 0.3500; 0.9236 0.6851 0.3486; 0.0708 0.4396 0.3483; 0.4266 0.1225 0.3264; 0.5269 0.3666 0.3259; 0.5430 0.8734 0.3185; 0.4625 0.6166 0.3176; 0.8645 0.0539 0.2825; 0.0515 0.3038 0.2705; 0.1164 0.8187 0.2660; 0.9241 0.5692 0.2631; 0.5269 0.3968 0.2425; 0.4145 0.1176 0.2408", "Dy": "0.2798 0.7568 0.7015; 0.7210 0.0080 0.7013", "Zr": "0.7345 0.4991 0.6956; 0.2982 0.2677 0.6951; 0.7481 0.2248 0.6146; 0.7159 0.7351 0.6102; 0.2725 0.2603 0.5313; 0.2629 0.7638 0.5294; 0.7315 0.2268 0.4483; 0.7393 0.7308 0.4475; 0.2525 0.2628 0.3686; 0.2903 0.7659 0.3638; 0.7997 0.7330 0.2891; 0.6974 0.2308 0.2831", "Hf": "0.2701 0.9761 0.6173; 0.2727 0.4786 0.6128; 0.7312 0.0136 0.5311; 0.7302 0.5104 0.5310; 0.2638 0.4808 0.4496; 0.2680 0.9781 0.4474; 0.7131 0.5094 0.3660; 0.7284 0.0202 0.3632; 0.2278 0.9923 0.2868; 0.2301 0.4661 0.2856"}}, "notes_on_the_results": {"doubts": ["With the host's own atoms put back, the film with the dopants in the top layer relaxes in PET-MAD to 1.09 eV over the undoped film, so its values probably include a lasting rearrangement of the host or its protons.", "The film with the dopants in the middle is only metastable. Another, in which the bonds far from them change by 0.51 Å, lies 0.29 eV a cell lower in r²SCAN+rVV10. No barrier towards the lower film was calculated, so this one may only rest on a shoulder on the way there.", "With the host's own atoms put back, the film with the dopants in the bottom layer relaxes in PET-MAD to 0.53 eV over the undoped film, so its values probably include a lasting rearrangement of the host or its protons.", "With the dopants in the middle, the bonds of a face's layer change by 0.48 Å, though the film passes our mark, so the values that count from it include that rearrangement.", "The undoped film may have such a lower form too, whether or not its own record has found one, so this doesn't show that the dopants cause it."]}, "run_times": ["a crystal's r²SCAN+rVV10 relaxation in VASP, with steps from PET-MAD, 2 runs (12 atoms): 219 to 473 s each on 16 vCPUs (AMD EPYC).", "a search of the faces with the learned potential PET-MAD, 4 runs (36 to 78 atoms): 232 to 714 s each on 16 vCPUs (AMD EPYC).", "a film's r²SCAN+rVV10 relaxation in VASP, with steps from PET-MAD, 18 runs (77 to 78 atoms): 742 to 2,758 s each on 16 vCPUs (AMD EPYC, Intel Xeon).", "a search of the dopants' sites with the learned potential PET-MAD, 16 runs (77 atoms): 316 to 825 s each on 32 vCPUs (AMD EPYC, Intel Xeon).", "a search of the dopants' sites with the learned potential PET-MAD, 11 runs (77 atoms): 27 to 164 s each on 8 vCPUs (AMD EPYC, Intel Xeon).", "a film's single points in VASP, in r²SCAN+rVV10, r²SCAN, PBEsol and the LDA, with Bader's charges by critic2, 4 runs (77 to 78 atoms): 1,722 to 2,517 s each on 16 vCPUs (AMD EPYC, Intel Xeon).", "a film's r²SCAN+rVV10 single point in VASP, as a triplet, 4 runs (77 to 78 atoms): 2,272 to 4,571 s each on 16 vCPUs (AMD EPYC, Intel Xeon).", "a film's one-shot HSE06 single point in VASP, after one in r²SCAN+rVV10, 4 runs (77 to 78 atoms): 631 to 906 s each on 32 vCPUs (AMD EPYC, Intel Xeon).", "a crystal's single points in VASP, in r²SCAN+rVV10, r²SCAN, PBEsol and the LDA, with Bader's charges by critic2 (24 atoms): 470 s on 8 vCPUs (AMD EPYC).", "a crystal's one-shot HSE06 single point in VASP, after one in r²SCAN+rVV10, 2 runs (24 to 40 atoms): 182 to 562 s each on 16 vCPUs (AMD EPYC).", "a crystal's r²SCAN+rVV10 relaxation in VASP, with steps from PET-MAD (40 atoms): 1,267 s on 32 vCPUs (AMD EPYC).", "a crystal's single points in VASP, in r²SCAN+rVV10, r²SCAN, PBEsol and the LDA, with Bader's charges by critic2 (40 atoms): 959 s on 32 vCPUs (AMD EPYC).", "a crystal's single points in VASP, in r²SCAN+rVV10, r²SCAN, PBEsol and the LDA, with Bader's charges by critic2 (12 atoms): 176 s on 16 vCPUs (AMD EPYC).", "a crystal's one-shot HSE06 single point in VASP, after one in r²SCAN+rVV10 (12 atoms): 135 s on 8 vCPUs (AMD EPYC)."]}